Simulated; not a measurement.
{"formula": "KNaPdF6", "space_group": "P312", "property": "refractive index and optical absorption", "method": {"name": "r²SCAN by independent particles, moved to HSE06's gap, without excitons, local fields, phonons or spin–orbit coupling", "program": "dft", "known_error": "In our tests on 54 crystals with direct gaps over 1.2 eV, it missed the refractive index measured below the gap by 3% on average, while Abbe numbers were about a quarter too high, and absorption near the edge was often only half the measured."}, "notes": ["If this gap lies between the filled and the empty d levels of Pd, excitations within that shell can absorb light far below it.", "The onsets share the error of HSE06's gap. We have no test on such crystals, and in our tests on nine compounds of Pd, Pt or Ir without moments, none an oxide, fluoride or chloride, HSE06 missed the measured gap by 0.3 eV on average, either way.", "The remaining notes are on the crystal's structure and ground state.", "In our tests on compounds of Rh, Ir, Pd, Pt or Au with oxygen or a halogen, the gap in r²SCAN was typically 30 to 50% narrower than HSE06's, which may itself be too wide."], "structure": {"cell": {"a": 5.629, "c": 5.488}, "sites": [["K", "1a", 0, 0, 0], ["Na", "1d", "1/3", "2/3", 0.5], ["Pd", "1f", "2/3", "1/3", 0.5], ["F", "6l", 0.3895, 0.0487, 0.6978]], "relaxed_in": "r²SCAN", "starting_structure": "a calculated one from the Alexandria database"}, "values": {"refractive_index_at_long_wavelengths": 1.52, "electronic_permittivity": 2.31, "refractive_index_at_589_nm": 1.54, "refractive_index_at_589_nm_by_polarisation": {"across c": 1.55, "along c": 1.53}, "birefringence_at_long_wavelengths": 0.017, "birefringence_at_589_nm": 0.018, "abbe_number": 33, "onset_of_direct_absorption_at_1_per_μm_eV": 4.77, "onset_above_band_gap_eV": 0.09, "onset_of_direct_absorption_at_10_per_μm_eV": 6.44, "direct_absorption_at_589_nm_per_μm": 0, "efficiency_of_an_ideal_solar_cell_0.5_μm_thick_by_direct_absorption_percent": 0.0}, "ground_state": {"method": "r²SCAN", "program": "dft", "energy_above_hull_meV_per_atom": 20, "magnetic_order": "none"}, "notes_on_the_results": {"notes": ["Every transition is moved up by 1.81 eV, which makes the least direct gap 4.67 eV, as in HSE06. That is also its band gap.", "The transition across r²SCAN's least direct gap, at L, is forbidden or nearly so: its Kane energy 2|p|²/m is under 0.01 eV. The first transition at that point whose mean Kane energy is 1 eV or more lies 2.00 eV higher.", "The polarisations' onsets lie close together: their spread, from where one reaches 1 per μm to where all do, is 0.01 eV.", "Up to 12 eV, the mean ε₂, smoothed by 0.1 eV, has peaks of 0.20 at 4.9 eV, 5.8 at 6.7 eV and 16 at 7.8 eV."]}, "run_times": {"this_property": ["HSE06 single point with band energies (9 atoms, 80 k-points, bands at 3 k-points): 13 s on 16 vCPUs (AMD EPYC).", "r²SCAN single point with independent-particle optics (9 atoms, 5×5×5 k-mesh, 76 bands, k·p interpolation between the k-points): 39 s on 4 vCPUs (Intel Xeon).", "r²SCAN single point with independent-particle optics (9 atoms, 5×5×5 k-mesh, 1 k-point for the optics, 21 empty bands): 17 s on 4 vCPUs (Intel Xeon).", "Together these used 7.2 vCPU-minutes."]}}